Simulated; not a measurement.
{"formula": "Cs2KUSe4", "space_group": "P2/m", "property": "electric field gradients and quadrupole couplings", "method": {"name": "r²SCAN+rVV10", "program": "dft", "known_error": "In our tests on 74 crystals, none a known magnet or with a U, 83 quadrupole couplings lay typically 10% from the measured ones, but small ones can be far off, and in four salts with nearly degenerate d orbitals Fe's Mössbauer splittings were mostly 1.6 to 3 times too large."}, "notes": ["The gradients are for atoms at rest. Vzz is the tensor's principal value of largest size. A coupling is the size of eQVzz/h, for the isotope's tabulated quadrupole moment Q (Stone, IAEA, INDC(NDS)-0833, 2021). A site's number counts its element's sites in the structure's order.", "Spin–orbit coupling is left out, which can move the gradients at and beside U. In our tests it moved some heavy elements' by next to nothing, and Bi's in Bi₂Se₃ by over half.", "The gradients are those of the magnetic state, whose order, uneven filling of the orbitals or slight distortion can give a site a gradient or an asymmetry that the structure's symmetry forbids. Where it makes a site's atoms differ, the largest is given. An NQR line leaves out the hyperfine field of that order, which would split it.", "The remaining notes are on the crystal's structure and ground state.", "A partly filled 5f shell has several states in r²SCAN, and a calculation can end in one that is up to 0.1 eV per atom above the lowest, with another gap and another ranking of the magnetic orders.", "The ground state's moments on uranium are the spins alone, without the orbital moments that spin–orbit coupling brings. The real moments on uranium, and their order, may be quite different, or they may vanish.", "r²SCAN puts the filled 5f levels of uranium too high and the empty ones too low, so the real gap may be much wider than r²SCAN's.", "With spin–orbit coupling a gap in r²SCAN+rVV10 is usually too narrow, so it needn't be nearer the real one than the gap without.", "r²SCAN+rVV10 can choose the wrong magnetic order, or give one to a crystal that really has none."], "caution": "Some of these results are doubtful; see the notes after them.", "structure": {"cell": {"a": 7.902, "b": 4.367, "c": 8.554, "beta": 106.92}, "sites": [["Cs", "1a", 0, 0, 0], ["Cs", "1e", 0.5, 0.5, 0], ["K", "1f", 0, 0.5, 0.5], ["U", "1g", 0.5, 0, 0.5], ["Se", "2m", 0.2852, 0, 0.6895], ["Se", "2n", 0.3046, 0.5, 0.3164]], "relaxed_in": "r²SCAN+rVV10", "starting_structure": "a calculated one from the Alexandria database"}, "values": {"sites": {"Cs1": {"Vzz_1e21_V_per_m2": -9.19, "asymmetry": 0.42, "isotope": "133Cs", "quadrupole_coupling_size_MHz": 0.762, "highest_NQR_line_MHz": 0.16}, "Cs2": {"Vzz_1e21_V_per_m2": -15.0, "asymmetry": 0.37, "isotope": "133Cs", "quadrupole_coupling_size_MHz": 1.25, "highest_NQR_line_MHz": 0.263}, "K": {"Vzz_1e21_V_per_m2": -1.62, "asymmetry": 0.83, "Vzz_axis": "at 50° to its shortest bond (to Se)", "isotope": "39K", "quadrupole_coupling_size_MHz": 2.36, "highest_NQR_line_MHz": 1.31}, "U": {"Vzz_1e21_V_per_m2": null}, "Se1": {"Vzz_1e21_V_per_m2": 3.96, "asymmetry": 0.76}, "Se2": {"Vzz_1e21_V_per_m2": -9.33, "asymmetry": 0.13}}}, "ground_state": {"method": "r²SCAN+rVV10", "program": "dft", "energy_above_hull_meV_per_atom": 20, "magnetic_order": "antiferromagnetic"}, "notes_on_the_results": {"notes": ["In 10²¹ V/m², Vzz comes out as −28.7 (asymmetry 0.94) at U. That isn't given as a value, since the f shell may be partly filled, and this calculation can't be relied on for which of its orbitals are filled.", "Where the asymmetry is near 1, Vzz's sign and axis say little."]}, "run_times": {"this_property": ["r²SCAN+rVV10 single point with electric field gradients (16 atoms, 72 k-points, spin-polarised): 55 s on 16 vCPUs (Intel Xeon)."]}}